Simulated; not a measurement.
{"formula": "Nb6Mo5Fe", "space_group": "Immm", "property": "magnetic moments under pressure", "method": {"name": "r²SCAN, from cells of slightly less and more volume with the shape and atoms relaxed, at 0 K", "program": "dft", "known_error": "In our tests of r²SCAN on three strongly magnetic metals, the net moment's fall with pressure was within 12% of the measured one in two of them, but three times too small in YFe₂, and in 29 crystals whose d ln m/d ln V was 1 or more, another meta-GGA found no magnetic order in half, and typically differed by a factor of two in the rest."}, "notes": ["The remaining notes are on the crystal's structure and ground state.", "r²SCAN puts the magnetic metals Cr, Fe and Co too low in energy beside many of their compounds, so one that has been made can seem unstable, most of all where that element is among its competing phases.", "r²SCAN can give a metal moments that are too large, or that the real one lacks, and can choose the wrong order."], "caution": "The crystal's structure or ground state is in some doubt; see the notes after the results.", "values": {"log_moment_slope_with_log_volume": 2.96, "hydrostatic_bulk_modulus_GPa": 211}, "structure": {"cell": {"a": 4.522, "b": 6.402, "c": 13.585}, "sites": [["Nb", "4g", 0, 0.2508, 0], ["Nb", "8l", 0, 0.2496, 0.3342], ["Mo", "2b", 0, 0.5, 0.5], ["Mo", "4i", 0, 0, 0.1668], ["Mo", "4j", 0.5, 0, 0.3356], ["Fe", "2c", 0.5, 0.5, 0]], "relaxed_in": "r²SCAN", "starting_structure": "a calculated one from the Alexandria database"}, "ground_state": {"method": "r²SCAN", "program": "dft", "energy_above_hull_meV_per_atom": 36, "magnetic_order": "antiferromagnetic"}, "notes_on_the_results": {"notes": ["With 2% less and more volume (steps of 0.02 in ln V), and the shape and atoms relaxed, in the same magnetic order, the pressure changes by +4.38 and −4.04 GPa, which is a bulk modulus of 211 GPa. Each 1% of volume changes a by 0.32%, b by 0.35% and c by 0.33%.", "The integral of the spin density's size, which is 0.27 μB per atom, changes by −6.06% when squeezed and by +5.76% when stretched, so d ln m/d ln V is 2.96.", "The remaining notes are on the crystal's structure and ground state.", "A non-collinear magnetic order, of which none was calculated, is likely to be lower."]}, "run_times": {"this_property": ["r²SCAN relaxation in a fixed cell, 7 runs (24 atoms, 240 k-points, spin-polarised): from 73 s (1 step) to 5.7 min (3 steps) on 16 vCPUs, summing to 18 min."]}}